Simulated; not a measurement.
{"formula": "C28H26N4NiO10", "space_group": "P-1", "property": "Bader charges", "method": {"name": "r²SCAN+rVV10, with Bader's analysis of the density", "program": "our DFT code", "known_error": "In our tests on over 100 crystals, our DFT code's and VASP's mean charges of an element differed by 0.01 e in the median, and by about 0.3 e at most, in perchlorates, where our DFT code's match a calculation with all the electrons."}, "notes": ["Sites are numbered by element in the order of the structure's list, and are given only where an element's atoms differ by 0.05 e or more.", "A Bader charge is not an oxidation state: in a salt it's usually smaller, and in an alloy it also counts how the atoms share the space.", "Our own script averages the atoms' charges, and gives any maximum of the density on a bond between two like atoms of a non-metal or metalloid to those atoms.", "The remaining notes are on the crystal's structure and ground state.", "Without a U, the gap in r²SCAN+rVV10 of a compound with moments on an open d shell can be several times too narrow.", "r²SCAN+rVV10 can choose the wrong magnetic order, or give one to a crystal that really has none."], "caution": "The crystal's structure or ground state is in some doubt; see the notes after the results.", "values": {"mean_charges_e": {"N": -1.33, "H": 0.24, "Ni": 1.33, "C": 0.37, "O": -1.24}, "charges_of_unlike_sites_e": {"H1": 0.07, "H2": 0.08, "H3": 0.08, "H4": 0.09, "H5": 0.14, "H6": 0.63, "H7": 0.13, "H8": 0.48, "H9": 0.04, "H10": 0.63, "H11": 0.1, "H12": 0.09, "H13": 0.5, "C1": -0.04, "C2": 1.72, "C3": -0.03, "C4": -0.01, "C5": 0.52, "C6": 0.55, "C7": -0.01, "C8": -0.05, "C9": -0.03, "C10": 1.58, "C11": -0.01, "C12": -0.04, "C13": 1.02, "C14": -0.04, "O1": -1.28, "O2": -1.25, "O3": -1.23, "O4": -1.27, "O5": -1.17}, "mean_basin_volumes_Å3": {"N": 14.9, "H": 4.9, "Ni": 8.8, "C": 9.7, "O": 17.0}}, "structure": {"cell": {"a": 7.745, "b": 9.528, "c": 9.771, "alpha": 76.6, "beta": 71.56, "gamma": 85.95}, "sites": [["N", "2i", 0.002, 0.912, 0.2113], ["N", "2i", 0.3295, 0.8658, 0.5629], ["H", "2i", -0.0093, 0.5161, 0.1826], ["H", "2i", 0.0162, 0.7444, 0.6065], ["H", "2i", 0.195, 0.6464, 0.2648], ["H", "2i", 0.2476, 0.2986, 0.4712], ["H", "2i", 0.2487, 0.1879, 0.727], ["H", "2i", 0.2215, 0.8347, 0.8914], ["H", "2i", 0.254, 1.0005, 0.1689], ["H", "2i", 0.2307, 0.8043, 0.6448], ["H", "2i", 0.3247, 0.4811, 0.7498], ["H", "2i", 0.3557, 0.9667, 0.844], ["H", "2i", 0.3833, 0.6587, 0.8525], ["H", "2i", 0.4155, 0.2125, 0.0616], ["H", "2i", 0.4284, 0.9045, 0.5935], ["Ni", "1a", 0, 0, 0], ["C", "2i", 0.0139, 0.7925, 0.4952], ["C", "2i", 0.0604, 0.2676, 0.0866], ["C", "2i", 0.1281, 0.4788, 0.1753], ["C", "2i", 0.1338, 0.2325, 0.5474], ["C", "2i", 0.1355, 0.1705, 0.6901], ["C", "2i", 0.1448, 0.9352, 0.2521], ["C", "2i", 0.1566, 0.8787, 0.3933], ["C", "2i", 0.1897, 0.3549, 0.1199], ["C", "2i", 0.2403, 0.5506, 0.2218], ["C", "2i", 0.3195, 0.9176, 0.4271], ["C", "2i", 0.3668, 0.3062, 0.1076], ["C", "2i", 0.4156, 0.498, 0.2147], ["C", "2i", 0.4627, 0.4327, 0.7317], ["C", "2i", 0.4786, 0.3771, 0.1561], ["O", "2i", 0.107, 0.7197, 0.8475], ["O", "2i", 0.1267, 0.1834, 0.0008], ["O", "2i", 0.2597, 0.9135, 0.9268], ["O", "2i", 0.4373, 1.0001, 0.3306], ["O", "2i", 0.4955, 0.6679, 0.329]], "relaxed_in": "r²SCAN+rVV10", "starting_structure": "a measured one from the Crystallography Open Database"}, "ground_state": {"method": "r²SCAN+rVV10", "program": "our DFT code", "energy_above_hull_meV_per_atom": 183, "magnetic_order": "ferromagnetic", "kind_of_order_is_decided_in_this_method": false}, "notes_on_the_results": {"notes": ["The basins leave out 4% of the cell, where the density is under 0.001 electrons per bohr³.", "The remaining notes are on the crystal's structure and ground state.", "The magnetic order is undecided, since the lowest states are too close to rank with confidence. The spins lie 7.7 Å or more apart and hardly couple, so they would be paramagnetic at all but the lowest temperatures."]}, "run_times": {"this_property": ["Our DFT code, r²SCAN+rVV10 single point with Bader charges (69 atoms, 72 k-points, spin-polarised): 2.3 min on 16 vCPUs (AMD EPYC)."]}}